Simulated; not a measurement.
{"formula": "KTi5Se8", "space_group": "C2/m", "property": "orbital make-up of the electronic states", "method": {"name": "r²SCAN, with Löwdin's projections of the states", "program": "our DFT code", "known_error": "In our tests on 61 crystals, our DFT code and VASP agreed within 0.05 eV on a centre and 1 point on a share nine times in ten, but another choice of orbitals often changes a share by 10 to 60% of itself, and typically moves a centre by 0.1 eV, or by 0.3 for an early metal's d and 0.7 for a metal's p."}, "notes": ["Our DFT code projects the states on free atoms' orbitals, made orthogonal by Löwdin's method, and our own script averages over energy, so counts and shares are approximate.", "A shell's centre is the mean energy of the middle 80% of its filled states, over all its element's atoms, and its marks are the means around their 10% and 90% points. Its count includes its share of the bonds, so a formally empty shell has one too.", "Energies are from the Fermi level, and states are counted down to −17 eV. A shell may have gaps between its marks, so its centre is a mean and needn't be a level. Weight in a distant band can pull a mark far out, and the centre too.", "Densities of states are of both spins, and are converged to about 5%, except beside narrow peaks and in dips. Those at the Fermi level are averaged over about 0.1 eV, so beside a steep edge they take in its tail.", "The empty d shell of K isn't projected on, though those of Ca, Sr and Ba are. So the other atoms' figures take in part of that weight, and can read up to about a fifth higher than they would beside one of those three.", "The rest of the states lies in shells that aren't named, such as most elements' outer s, or in no orbital, as between the atoms. Most metals' empty p shells aren't projected on, so their neighbours' counts and shares take in part of that weight.", "These states are calculated without spin–orbit coupling, which would split Se 4p.", "The remaining notes are on the crystal's structure and ground state.", "Without a U, r²SCAN can turn an insulating sulfide or selenide with moments into a metal, as r²SCAN did GaV₄S₈ in our tests, though most such metals had no gap in HSE06 either.", "r²SCAN can give a metal moments that are too large, or that the real one lacks, and can choose the wrong order."], "caution": "The crystal's structure or ground state is in some doubt; see the notes after the results.", "structure": {"cell": {"a": 18.976, "b": 3.656, "c": 9.149, "beta": 104.54}, "sites": [["K", "2a", 0, 0, 0], ["Ti", "2d", 0, 0.5, 0.5], ["Ti", "4i", 0.1545, 0, 0.491], ["Ti", "4i", 0.2088, 0, 0.8522], ["Se", "4i", 0.0737, 0, 0.6704], ["Se", "4i", 0.26, 0, 0.339], ["Se", "4i", 0.3388, 0, 0.0036], ["Se", "4i", 0.4135, 0, 0.6815]], "relaxed_in": "r²SCAN", "starting_structure": "a calculated one from the Materials Project"}, "values": {"filled_shells": {"K 3p": {"electrons_per_atom": 6.0, "centre_eV": -15.15, "lower_mark_eV": -15.3, "upper_mark_eV": -15.0}, "Ti 3d": {"electrons_per_atom": 2.8, "centre_eV": -2.58, "lower_mark_eV": -6.7, "upper_mark_eV": -0.2}, "Se 4p": {"electrons_per_atom": 4.7, "centre_eV": -3.67, "lower_mark_eV": -5.4, "upper_mark_eV": -2.1}}, "states_at_the_fermi_level_per_eV_per_atom": 0.42, "mean_states_per_eV_per_atom_in_ranges_from_the_fermi_level": {"−1.5 to 0 eV": 0.28, "−0.3 to 0 eV": 0.52, "0 to 0.3 eV": 0.36, "0 to 1.5 eV": 0.84}, "shares_at_the_fermi_level_percent": {"Ti 3d": 88, "Se 4p": 9, "the rest": 3}, "states_at_the_fermi_level_per_eV_per_atom_of_its_element": {"Ti 3d": 1.02, "Se 4p": 0.065}}, "ground_state": {"method": "r²SCAN", "program": "our DFT code", "energy_above_hull_meV_per_atom": 0, "magnetic_order": "antiferromagnetic", "kind_of_order_is_decided_in_this_method": false}, "notes_on_the_results": {"notes": ["Within 1.5 eV of the Fermi level the density of states, per eV and atom and averaged over about 0.1 eV, is highest (1.32) at +1.10 eV. Within 1.5 eV of the Fermi level it is lowest (0.031) at −1.00 eV.", "The remaining notes are on the crystal's structure and ground state.", "The magnetic order is undecided, since the lowest states are too close to rank with confidence."]}, "run_times": {"this_property": ["Our DFT code, r²SCAN single point with density of states (28 atoms, 10×10×10 k-mesh, 18×18×18 k-mesh for the density of states, spin-polarised): 62 min on 32 vCPUs (AMD EPYC)."]}}